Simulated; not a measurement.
{"material": "amorphous SiO₂/largely crystalline HfO₂ with an oxide layer of 50% Li and 50% Ta", "family": "dipole layers between amorphous silica and largely crystalline hafnia", "design": {"dopant": "Li", "codopant": "Ta", "share": 50}, "added_cations_1e14_per_cm2": {"Li": 3.63, "Ta": 3.63}, "method": "Learned potentials made this structure. NEP89 quenched the two films, and PET-MAD relaxed them, and then, with every mass set to 25 u, melted the middle of the stack at 5000 K, held it at 3200 K for 4.5 ps, cooled it to 1400 K in 9 ps and then to 100 K, and relaxed it. r²SCAN at 500 eV (PAW, Γ point, dipole correction) then relaxed it for up to 12 steps, towards 0.12 eV/Å. Atoms tagged 0 stayed where the potentials put them, and those tagged 2 moved as one body. The undoped stacks' and crystalline oxides' values were calculated beforehand in the DFT code, with the same PAW files. A threshold shift is the vacuum step of a blank, which is the same stack with a layer of HfO₂, less this stack's.", "check_against_measurements": "This method missed its check: for six elements, differences between mean shifts were 0.32 V off, where 0.25 was allowed and predicting no change gives 0.44. That supports a large change's direction, and not its size. The other quantities are unchecked. No measured shift was compared for Li.", "limits": "There is no silicon channel, gate metal or fixed charge, and the layer was put at the interface by hand. The potentials have no explicit long-range electrostatics. PET-MAD's energies favour large dipoles more than r²SCAN's do, so it probably exaggerates differences between layers. The slab's free faces can set its gap. The melt's height is fixed by an assumed volume for each oxide, which the added thickness mostly repeats.", "note": "This is one small glass. Its step scatters from glass to glass by 0.6 to 1.2 V, depending on the layer, so only the mean of many is a prediction. A state's shares are as the DFT code divides it among the atoms, and another division would give other shares.", "zero_of_the_shifts": "The blank only adds HfO₂ to HfO₂, which should shift nothing, yet its vacuum step lies 0.26 ± 0.05 V from that of the stack with no layer, for an unknown cause. So the zero of these shifts is unsure by about that much, and those from the blank were mostly more negative than the measured ones.", "threshold_shift_of_all_cells_V": {"mean": -0.584, "standard_error": 0.069, "cells": 128, "mean_from_the_stack_with_no_layer": -0.319}, "r2SCAN": {"vacuum_step_hafnia_less_silica_eV": 0.063, "slab_gap_eV": 3.727, "highest_filled_state_shares": {"O": 0.95, "Si": 0.0, "Hf": 0.04, "Li": 0.0, "Ta": 0.0}, "lowest_empty_state_shares": {"O": 0.41, "Si": 0.12, "Hf": 0.01, "Li": 0.01, "Ta": 0.44}, "threshold_shift_V": -1.622, "largest_force_left_eV_per_angstrom": 0.119, "dopants": {"Li": {"effective_coordination_number": 2.96, "oxygen_bond_angstrom": 1.985, "share_of_its_oxygens_on_Si": 0.38, "share_of_its_oxygens_on_Hf": 0.62}, "Ta": {"effective_coordination_number": 4.59, "oxygen_bond_angstrom": 1.903, "share_of_its_oxygens_on_Si": 0.33, "share_of_its_oxygens_on_Hf": 0.56}}, "Si_O_Si_bridges": 41, "oxygens_on_one_Si": 14, "O_O_bonds": 0}, "structure_from_the_learned_potentials": {"cell_angstrom": [10.5, 10.5, 29.0], "elements": "O O Si O O O O Si Si O O Si O O O Si O O Si Si Si O O Si O O O Si O O Si Si O O O O O Si Si O O O Si Si O O Si O O Si O O O O O O O O O Si O Si Si O O O O Si Si O O Si O Hf O Hf O Hf Hf O O Hf Hf O O O O Hf O O O O O O O Hf O Hf O Hf O Hf O O Hf O O Hf O O O Hf O Hf O O O O O Hf O O O Hf O O O O Hf Hf O Hf Hf Hf O O O Hf O O O O O Hf Li O O O O Ta O Li Ta O O Ta Li O Ta O O Li O O", "tags": "01110100010100111001001000001100110001001010111011101010000110101111011111221112112122221122211211111212211122222222111112111212122112122221122211111111111111111111", "positions_angstrom": [[2.293, 9.936, 7.386], [7.641, 0.946, 10.33], [4.93, 0.696, 12.359], [2.777, 5.676, 10.958], [10.026, 10.475, 7.592], [9.155, 8.666, 11.103], [7.614, 9.796, 6.283], [3.198, 8.731, 6.792], [0.568, 2.601, 8.86], [3.604, 2.913, 14.863], [9.346, 1.275, 5.495], [5.431, 8.255, 13.094], [1.461, 1.271, 8.867], [9.196, 4.045, 5.626], [8.092, 0.501, 18.148], [6.856, 5.406, 9.783], [6.772, 8.1, 12.146], [6.15, 9.936, 8.438], [1.002, 10.329, 8.286], [8.506, 5.193, 13.339], [3.392, 6.002, 7.668], [3.493, 7.612, 7.945], [8.814, 6.442, 12.401], [0.441, 7.893, 5.992], [5.853, 1.203, 6.477], [0.282, 7.858, 7.633], [1.754, 5.787, 7.735], [6.083, 5.442, 6.934], [7.861, 6.629, 10.102], [3.374, 1.126, 12.74], [0.398, 6.431, 8.444], [9.341, 2.633, 6.415], [5.642, 5.308, 10.804], [3.81, 3.245, 10.873], [2.081, 8.043, 5.72], [0.166, 2.857, 7.318], [4.703, 9.292, 6.31], [3.018, 4.354, 10.014], [6.062, 10.117, 6.822], [10.09, 9.16, 5.411], [4.091, 5.074, 13.203], [6.029, 2.026, 8.938], [3.218, 6.21, 12.451], [9.2, 10.286, 6.186], [0.833, 9.489, 9.682], [1.551, 3.716, 9.554], [0.971, 7.828, 13.606], [9.614, 5.577, 7.848], [8.836, 2.126, 12.157], [2.7, 1.809, 14.123], [9.785, 2.423, 9.789], [6.267, 6.156, 8.377], [1.864, 6.507, 13.313], [4.55, 5.86, 6.467], [1.729, 8.736, 14.746], [10.116, 6.56, 5.48], [7.469, 5.895, 6.161], [5.995, 3.833, 6.938], [8.076, 2.392, 7.395], [6.205, 0.582, 9.636], [5.27, 9.874, 13.214], [9.087, 5.544, 6.271], [8.384, 2.412, 10.585], [3.85, 4.76, 8.638], [0.989, 8.558, 12.11], [4.547, 3.47, 18.244], [4.134, 7.575, 12.383], [0.237, 8.386, 10.687], [6.465, 2.39, 7.42], [7.133, 4.43, 13.025], [0.363, 6.89, 9.993], [8.077, 7.473, 11.439], [6.38, 4.87, 19.963], [8.212, 1.883, 19.442], [4.64, 0.569, 21.58], [8.132, 1.831, 23.159], [10.338, 1.895, 19.436], [1.129, 3.472, 19.42], [4.537, 5.537, 19.355], [6.378, 2.982, 23.588], [1.305, 2.434, 13.519], [8.169, 9.105, 18.803], [9.878, 4.416, 22.056], [2.417, 1.899, 19.556], [4.639, 5.819, 21.574], [9.885, 0.54, 23.533], [1.128, 0.574, 21.575], [4.634, 7.078, 23.156], [1.432, 10.495, 17.425], [9.136, 2.879, 15.316], [9.887, 8.232, 23.586], [8.135, 8.547, 21.773], [4.637, 8.546, 21.767], [6.424, 9.305, 19.837], [8.046, 3.481, 18.237], [4.633, 1.831, 23.159], [8.738, 5.69, 17.316], [4.547, 8.846, 19.072], [5.77, 6.988, 18.445], [5.374, 3.942, 12.226], [9.97, 8.971, 16.668], [1.129, 1.831, 23.158], [8.365, 5.683, 14.874], [1.129, 3.298, 21.766], [1.131, 7.082, 23.153], [2.784, 9.663, 19.954], [10.131, 0.485, 14.431], [4.652, 3.866, 16.302], [6.388, 0.54, 23.53], [4.632, 3.293, 21.764], [2.881, 5.789, 23.518], [9.885, 9.668, 22.059], [8.127, 5.824, 21.576], [2.88, 4.412, 22.054], [8.129, 3.297, 21.768], [1.123, 5.822, 21.573], [3.607, 5.703, 17.01], [8.714, 7.312, 19.293], [7.46, 8.16, 16.755], [7.832, 4.062, 16.323], [1.07, 6.681, 18.474], [2.882, 8.229, 23.584], [6.375, 2.04, 20.068], [4.528, 1.841, 19.527], [9.904, 4.484, 19.977], [6.382, 5.789, 23.532], [4.538, 0.343, 18.346], [6.382, 8.23, 23.589], [9.291, 7.156, 16.015], [6.388, 9.664, 22.062], [8.14, 0.573, 21.577], [1.128, 0.25, 19.402], [8.249, 5.448, 19.333], [6.38, 4.416, 22.058], [6.054, 5.409, 16.265], [9.88, 2.983, 23.586], [2.882, 0.54, 23.526], [8.134, 7.079, 23.16], [2.881, 2.98, 23.584], [3.512, 7.205, 19.582], [9.892, 9.717, 19.866], [1.134, 8.548, 21.762], [9.878, 5.79, 23.528], [2.885, 9.664, 22.059], [1.654, 7.144, 20.158], [5.028, 0.298, 10.74], [9.845, 4.286, 13.208], [9.922, 7.983, 14.108], [5.646, 7.673, 14.581], [1.684, 5.74, 17.116], [6.279, 2.898, 15.976], [9.324, 9.589, 13.231], [0.733, 10.042, 15.714], [5.811, 2.0, 12.579], [2.348, 0.692, 15.216], [5.765, 7.341, 16.52], [2.828, 1.631, 10.831], [1.26, 3.955, 17.491], [9.919, 2.448, 13.704], [0.612, 6.321, 15.722], [7.634, 3.863, 10.134], [3.524, 10.493, 16.76], [4.436, 8.614, 17.001], [2.828, 4.517, 19.973]]}, "structure_after_r2SCAN": {"cell_angstrom": [10.5, 10.5, 29.0], "elements": "O O Si O O O O Si Si O O Si O O O Si O O Si Si Si O O Si O O O Si O O Si Si O O O O O Si Si O O O Si Si O O Si O O Si O O O O O O O O O Si O Si Si O O O O Si Si O O Si O Hf O Hf O Hf Hf O O Hf Hf O O O O Hf O O O O O O O Hf O Hf O Hf O Hf O O Hf O O Hf O O O Hf O Hf O O O O O Hf O O O Hf O O O O Hf Hf O Hf Hf Hf O O O Hf O O O O O Hf Li O O O O Ta O Li Ta O O Ta Li O Ta O O Li O O", "tags": "01110100010100111001001000001100110001001010111011101010000110101111011111221112112122221122211211111212211122222222111112111212122112122221122211111111111111111111", "positions_angstrom": [[2.293, 9.936, 7.386], [7.674, 0.929, 10.277], [4.993, 0.667, 12.31], [2.813, 5.674, 10.914], [10.026, 10.475, 7.592], [9.198, 8.669, 11.031], [7.614, 9.796, 6.283], [3.198, 8.731, 6.792], [0.568, 2.601, 8.86], [3.75, 2.898, 14.63], [9.346, 1.275, 5.495], [5.482, 8.238, 12.972], [1.461, 1.271, 8.867], [9.196, 4.045, 5.626], [8.195, 0.49, 17.959], [6.879, 5.386, 9.772], [6.781, 8.114, 11.968], [6.15, 9.936, 8.438], [1.002, 10.329, 8.286], [8.584, 5.187, 13.239], [3.392, 6.002, 7.668], [3.493, 7.612, 7.945], [8.857, 6.495, 12.366], [0.441, 7.893, 5.992], [5.853, 1.203, 6.477], [0.282, 7.858, 7.633], [1.754, 5.787, 7.735], [6.083, 5.442, 6.934], [7.934, 6.576, 10.049], [3.428, 1.076, 12.626], [0.398, 6.431, 8.444], [9.341, 2.633, 6.415], [5.671, 5.287, 10.792], [3.838, 3.236, 10.855], [2.081, 8.043, 5.72], [0.166, 2.857, 7.318], [4.703, 9.292, 6.31], [3.027, 4.336, 10.008], [6.062, 10.117, 6.822], [10.09, 9.16, 5.411], [4.166, 5.126, 13.164], [6.029, 2.026, 8.938], [3.275, 6.229, 12.386], [9.2, 10.286, 6.186], [0.874, 9.474, 9.659], [1.558, 3.714, 9.539], [1.048, 7.819, 13.561], [9.614, 5.577, 7.848], [8.846, 2.089, 12.118], [2.767, 1.81, 13.978], [9.782, 2.421, 9.764], [6.267, 6.156, 8.377], [1.914, 6.499, 13.227], [4.55, 5.86, 6.467], [1.857, 8.716, 14.674], [10.116, 6.56, 5.48], [7.469, 5.895, 6.161], [5.995, 3.833, 6.938], [8.076, 2.392, 7.395], [6.23, 0.578, 9.62], [5.339, 9.852, 13.165], [9.087, 5.544, 6.271], [8.389, 2.401, 10.567], [3.85, 4.76, 8.638], [1.053, 8.564, 12.066], [4.655, 3.449, 18.057], [4.158, 7.607, 12.268], [0.283, 8.378, 10.668], [6.465, 2.39, 7.42], [7.199, 4.432, 12.941], [0.39, 6.877, 9.988], [8.121, 7.474, 11.358], [6.474, 4.864, 19.771], [8.317, 1.849, 19.274], [4.746, 0.578, 21.382], [8.238, 1.839, 22.961], [10.446, 1.9, 19.228], [1.231, 3.473, 19.226], [4.634, 5.532, 19.177], [6.484, 2.99, 23.39], [1.403, 2.476, 13.362], [8.298, 9.106, 18.636], [9.984, 4.425, 21.858], [2.523, 1.908, 19.382], [4.745, 5.827, 21.376], [9.991, 0.549, 23.335], [1.234, 0.583, 21.377], [4.74, 7.087, 22.958], [1.537, 10.475, 17.257], [9.292, 2.876, 15.218], [9.993, 8.24, 23.388], [8.241, 8.555, 21.575], [4.742, 8.554, 21.569], [6.535, 9.291, 19.65], [8.132, 3.462, 18.091], [4.738, 1.84, 22.961], [8.863, 5.63, 17.176], [4.654, 8.849, 18.89], [5.891, 6.982, 18.277], [5.409, 3.924, 12.222], [10.04, 8.976, 16.586], [1.235, 1.84, 22.96], [8.502, 5.657, 14.776], [1.235, 3.307, 21.568], [1.237, 7.09, 22.955], [2.898, 9.672, 19.761], [10.236, 0.481, 14.268], [4.775, 3.842, 16.131], [6.494, 0.549, 23.332], [4.738, 3.301, 21.566], [2.987, 5.798, 23.32], [9.99, 9.677, 21.861], [8.233, 5.833, 21.378], [2.986, 4.42, 21.856], [8.235, 3.306, 21.57], [1.229, 5.83, 21.375], [3.74, 5.699, 16.811], [8.869, 7.304, 19.034], [7.549, 8.127, 16.57], [7.935, 4.024, 16.189], [1.158, 6.626, 18.273], [2.988, 8.237, 23.386], [6.479, 2.026, 19.895], [4.636, 1.819, 19.346], [10.015, 4.488, 19.783], [6.488, 5.798, 23.334], [4.642, 0.336, 18.147], [6.488, 8.239, 23.391], [9.401, 7.133, 15.961], [6.493, 9.673, 21.864], [8.246, 0.582, 21.379], [1.241, 0.266, 19.232], [8.351, 5.443, 19.171], [6.486, 4.424, 21.86], [6.182, 5.36, 16.132], [9.985, 2.991, 23.388], [2.988, 0.548, 23.328], [8.239, 7.087, 22.962], [2.987, 2.989, 23.386], [3.61, 7.204, 19.368], [9.998, 9.733, 19.684], [1.24, 8.557, 21.564], [9.984, 5.799, 23.33], [2.991, 9.673, 21.861], [1.749, 7.143, 19.946], [5.051, 0.268, 10.697], [9.901, 4.269, 13.024], [10.01, 8.047, 14.057], [5.749, 7.574, 14.406], [1.813, 5.716, 16.915], [6.385, 2.862, 15.782], [9.389, 9.612, 13.132], [0.801, 10.016, 15.582], [5.882, 1.97, 12.498], [2.4, 0.71, 15.072], [5.86, 7.304, 16.362], [2.948, 1.568, 10.744], [1.395, 3.933, 17.288], [10.018, 2.444, 13.596], [0.71, 6.303, 15.546], [7.644, 3.843, 10.083], [3.656, 10.437, 16.548], [4.544, 8.593, 16.819], [2.931, 4.521, 19.771]]}, "run_times": ["melt and quench of 2 cells with the learned potential PET-MAD, 64 runs (164 atoms): 1,994 to 6,087 s each on 4 vCPUs (AMD EPYC, Intel Xeon).", "r²SCAN relaxation, 128 runs (164 atoms): 133 to 857 s each on 16 vCPUs (AMD EPYC, Intel Xeon).", "HSE06 single point, 4 runs (164 atoms): 592 to 781 s each on 16 vCPUs (AMD EPYC, Intel Xeon)."]}